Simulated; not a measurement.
{"formula": "SrCuScSe2S", "space_group": "Cmcm", "property": "point defect", "of": {"defect": "Mg on Sc's site"}, "method": {"name": "HSE06 supercell at one k-point, with the atoms held where r²SCAN left them after a search in PBEsol, and corrected for its size", "program": "VASP 6.6.1, with our DFT code for the band gap and the permittivities, and pydefect 0.10.1 for the correction"}, "notes": ["Charges from +1 to −1 were calculated, in a supercell of 60 atoms whose images lie 9.9 Å apart. There, at one mean-value k-point, away from Γ, VASP relaxed eight defect structures with PBEsol, and then, with r²SCAN, the best at each charge that the defect held. A relaxation stops, often at its first step in the second functional, once it is predicted to gain under 4 meV more in the first or 8 meV in the second, and that gain is counted. One that runs out of steps may have up to 50 meV left. The size correction (after Kumagai and Oba) uses a static permittivity of 14 to 21 by axis.", "Only the nearest neighbours are listed, so longer bonds may be left out.", "A shallow level's depth isn't the hybrid's own, since the model takes its mass and permittivity from the study in r²SCAN.", "The remaining notes are on the crystal's structure and ground state.", "r²SCAN puts Cu's and Ag's filled d levels too high, so such a compound's gap is typically 0.6 to 1.1 eV too narrow, and can close."], "caution": "Some of these results are doubtful; see the notes after them.", "structure": {"cell": {"a": 3.935, "b": 13.292, "c": 9.914}, "sites": [["Sr", "4c", 0, 0.2606, 0.25], ["Cu", "4c", 0, 0.5253, 0.25], ["Sc", "4a", 0, 0, 0], ["Se", "8f", 0, 0.3635, 0.5564], ["S", "4c", 0, 0.9319, 0.25]], "relaxed_in": "r²SCAN", "starting_structure": "a calculated one from the Open Quantum Materials Database"}, "values": {"host_band_gap_eV": 1.62, "stable_charges": [0, -1], "transition_levels": [{"charges": "0/-1", "above_valence_band_eV": 0.02, "below_conduction_band_eV": 1.59, "kind": "shallow acceptor"}]}, "ground_state": {"method": "r²SCAN", "program": "our DFT code", "energy_above_hull_meV_per_atom": 0, "magnetic_order": "none"}, "notes_on_the_results": {"notes": ["VASP then ran HSE06 on two of the defect's structures and on the perfect cell, with the atoms held. Those are the states that were stable in r²SCAN or might become so, and the hybrid hasn't tested any other charge. The valence-band top is the perfect cell's highest level, moved by r²SCAN's step from its k-point to the true top, and the gap of 1.6 eV is HSE06's by our DFT code.", "As the Fermi level rises through the gap, the defect's charge goes from 0 to −1. (0/−1) is shallow: no deeper state of its hole was found, and a hydrogen-like model with a calculated band mass of 0.54 free-electron masses binds it by roughly 0.023 eV. No positive state was found to be stable in the gap.", "Counting from the valence-band top, the study from r²SCAN's energies, in the same gap, has (0/−1) shallow, about 0.023 eV from the valence-band top by a hydrogen-like model.", "At a charge of −1, it has 2 S at 2.64 Å, 4 Se at 2.74 Å and 4 Cu at 3.21 Å, where Sc had 2 S at 2.64 Å, 4 Se at 2.73 Å and 4 Cu at 3.18 Å.", "In HSE06 some of the charge is in a band at a charge of 0, so that state is left out.", "These further numbers aren't settled. A state at a charge of 0 isn't counted, since some of the charge is in a band. If it is counted, then by HSE06's own states, at 0 and −1, (0/−1) lies 0.01 eV above the valence-band top. The energy of so spread a hole depends on the cell. At its one k-point, the perfect crystal's highest filled level lies 0.23 eV below the valence-band top, and the hole gains up to 0.10 eV by exchange with itself."], "on_the_method": {"known_error": "Only two deep acceptors' levels were checked, which were 0.06 and 0.13 eV deeper than measured."}}, "run_times": {"this_property": ["Our DFT code, r²SCAN single point (12 atoms, 48 k-points): 14 s on 4 vCPUs (Intel Xeon).", "Our DFT code, HSE06 single point with band energies (12 atoms, 81 k-points, bands at 1 k-point): 94 s on 16 vCPUs (AMD EPYC).", "Our DFT code, r²SCAN single point with band energies (12 atoms, 96 k-points, bands at 4 k-points): 33 s on 4 vCPUs (Intel Xeon).", "Our DFT code, r²SCAN DFPT Γ-point phonons, permittivity and Born charges with their ground state (12 atoms, 96 k-points, further k-points of its own for the field's response): 53 s on 16 vCPUs (AMD EPYC).", "pydefect, finite-size charge corrections, 9 runs: 2 to 3 s each on 4 vCPUs, summing to 21 s.", "Its runs, timed or not, include those on the perfect crystal, and the semilocal search for the defect's structures."]}}